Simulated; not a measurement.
{"formula": "CsSrP", "space_group": "P4/nmm", "property": "relaxed structure and formation energy", "method": {"name": "r²SCAN+rVV10", "program": "dft"}, "notes": ["A learned potential took the relaxation's first steps, and DFT finished it. No distortion of lower symmetry was looked for, except any that an order of spins or orbitals brings, so the crystal may be unstable against one.", "The hull is built from a list of measured and predicted phases of these elements, in the same method. Most of those were relaxed by a learned potential and then loosely by DFT, which in a few left the potential's cell as it was.", "The formation energy is relative to bcc Cs, fcc Sr (ferromagnetic in r²SCAN+rVV10, unlike the real metal; the moments lower that metal by about 8 meV per Sr atom) and black P (measured enthalpies usually start from red P or else from white P, which lies higher).", "Our list of phases has no other structure of this formula, so none was compared.", "The gap in r²SCAN+rVV10 is typically 20 to 30% too narrow, by our tests."], "values": {"formation_energy_eV_per_atom": -0.933, "energy_above_hull_meV_per_atom": 0, "cohesive_energy_eV_per_atom": 3.02, "band_gap_eV": 1.63, "gap_is_direct": false, "least_direct_gap_eV": 1.75, "density_g_per_cm3": 3.65, "volume_Å3_per_atom": 38.15, "magnetic_order": "none", "dimensions_of_bonding": 3, "is_polar": false, "nearest_neighbours_Å": {"Sr–P": 3.05, "Cs–P": 3.51}, "neighbours": {"Cs": "5 P (1 at 3.51 and 4 at 4.09 Å) and 4 Sr at 4.07 Å [1 more P at 4.54 Å]", "Sr": "4 P at 3.05 Å [SrP₄ tetrahedron, angles 104 to 122°]", "P": "4 Sr at 3.05 Å and 5 Cs (1 at 3.51 and 4 at 4.09 Å)"}, "shortest_distances_of_other_pairs_Å": {"Sr–Sr": 3.77}, "lowest_mixture_of_other_formulas": [{"formula": "Sr5P4", "space_group": "Cmce", "share_of_atoms": 0.6, "formation_energy_eV_per_atom": -1.302, "structure_is_by_analogy": true}, {"formula": "Cs3P", "space_group": "P6_3cm", "share_of_atoms": 0.267, "formation_energy_eV_per_atom": -0.35, "structure_is_by_analogy": true}, {"formula": "Cs", "share_of_atoms": 0.133}], "energy_above_that_mixture_meV_per_atom": -59}, "structure": {"origin_choice": 2, "cell": {"a": 5.332, "c": 8.052}, "sites": [["Cs", "2c", 0.25, 0.25, 0.3813], ["Sr", "2a", 0.75, 0.25, 0], ["P", "2c", 0.25, 0.25, 0.817]], "relaxed_in": "r²SCAN+rVV10", "before_relaxation": {"source": "a calculated one from the Open Quantum Materials Database", "space_group": "P4/nmm", "origin_choice": 2, "cell": {"a": 5.399, "c": 8.089}, "sites": [["Cs", "2c", 0.25, 0.25, 0.3826], ["Sr", "2a", 0.75, 0.25, 0], ["P", "2c", 0.25, 0.25, 0.8203]]}}, "notes_on_the_results": {"notes": ["Through its 4 P, Sr shares edges with 4 Sr, and corners with 4 Sr (Sr–P–Sr 122°). That count leaves out Cs.", "The strongest bonds, judged by their lengths, form layers, but the longer bonds between those, of which the shortest is Cs–P at 4.09 Å, add up to enough for the network to count as three-dimensional.", "The relaxed crystal is itself among the listed phases, one from OQMD.", "No moments survive from a start with parallel spins.", "The band gap is indirect, from M to Γ. The least direct gap lies at Γ."], "on_the_method": {"known_error": "On compounds with a large volume per atom in our tests, it missed measured formation enthalpies by 0.06 eV per atom and volumes by 1.7% on average. Its competing phases and elements may have used any of our builds. Put on one zero, their energies agreed within 0.13 meV per atom in nine of ten, but about one magnetic run in fifty ended in another state."}}, "run_times": {"relaxation_and_ground_state": ["The learned potential PET-MAD, first guess at the structure, which DFT may not use (6 atoms): 13 s on 4 vCPUs (AMD EPYC).", "r²SCAN+rVV10 single point (6 atoms, 36 k-points, spin-polarised): 7 s on 4 vCPUs (Intel Xeon).", "r²SCAN+rVV10 relaxation (6 atoms, 36 k-points, 5 steps): 12 s on 4 vCPUs (Intel Xeon).", "r²SCAN+rVV10 relaxation (6 atoms, 245 k-points, 2 steps): 8 s on 16 vCPUs (Intel Xeon).", "r²SCAN+rVV10 single point with band energies, 2 runs (6 atoms, 36 k-points): 6 s (bands at 6 k-points) and 10 s (bands at 46 k-points) on 4 vCPUs (Intel Xeon).", "Together these used 5.3 vCPU-minutes."]}}